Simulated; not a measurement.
{"formula": "Ag7PSe6", "space_group": "P2_13", "property": "relaxed structure and formation energy", "method": {"name": "r²SCAN", "program": "dft", "known_error": "On compounds other than oxides and halides in our tests, it missed measured formation enthalpies by 0.06 eV per atom and volumes by 1.6% on average. Its competing phases and elements may have used any of our builds. Put on one zero, their energies agreed within 0.13 meV per atom in nine of ten, but about one magnetic run in fifty ended in another state."}, "notes": ["A learned potential took the relaxation's first steps, and DFT finished it. No distortion of lower symmetry was looked for, except any that an order of spins or orbitals brings, so the crystal may be unstable against one.", "The hull is built from a list of measured and predicted phases of these elements, in the same method. Most of those were relaxed by a learned potential and then loosely by DFT, which in a few left the potential's cell as it was.", "In our tests the cohesive energies of 22 transition metals missed by 0.4 eV per atom on average, and a compound carries its elements' errors in proportion.", "A label such as Ag1 counts that element's sites, in the structure's order.", "The formation energy is relative to fcc Ag, black P (measured enthalpies usually start from red P or else from white P, which lies higher) and trigonal Se.", "Our list of phases has no other structure of this formula, so none was compared.", "r²SCAN puts Cu's and Ag's filled d levels too high, so such a compound's gap is typically 0.6 to 1.1 eV too narrow, and can close."], "values": {"formation_energy_eV_per_atom": -0.167, "energy_above_hull_meV_per_atom": 0, "cohesive_energy_eV_per_atom": 2.93, "band_gap_eV": 0.84, "gap_is_direct": true, "least_direct_gap_eV": 0.84, "density_g_per_cm3": 6.59, "volume_Å3_per_atom": 22.69, "magnetic_order": "none", "dimensions_of_bonding": 3, "is_polar": false, "nearest_neighbours_Å": {"P–Se": 2.22, "Ag–Se": 2.51}, "neighbours": {"Ag1": "2 Se at 2.51 and 2.53 Å (180° apart) and 3 Ag at 2.99 Å", "Ag2": "4 Se (3 at 2.64 to 2.69 and 1 at 3.09 Å) and 2 Ag at 2.98 and 2.99 Å [AgSe₄, with angles of 88 to 133°]", "Ag3": "4 Se at 2.63 to 2.94 Å and 3 Ag (1 at 2.98 and 2 at 2.99 Å) [AgSe₄, with angles of 89 to 138°]", "P": "4 Se (3 at 2.22 and 1 at 2.25 Å)", "Se1": "7 Ag (1 at 2.51, 3 at 2.63 and 3 at 3.09 Å)", "Se2": "7 Ag (1 at 2.53, 3 at 2.65 and 3 at 2.81 Å)", "Se3 and Se4": "1 P at 2.22 to 2.25 Å and 3 Ag at 2.64 to 2.94 Å"}, "lowest_mixture_of_other_formulas": [{"formula": "Ag3PSe4", "space_group": "Pmn2_1", "share_of_atoms": 0.571, "formation_energy_eV_per_atom": -0.161, "structure_is_from": "the Materials Project"}, {"formula": "Ag2Se", "space_group": "P2_12_12_1", "share_of_atoms": 0.429, "formation_energy_eV_per_atom": -0.132, "structure_is_from": "the Materials Project"}], "energy_above_that_mixture_meV_per_atom": -19}, "measured": ["Measured at 293 K: a = 10.772 Å (Evain et al., Acta Crystallographica B, 1998; COD 2003005). The relaxed volume is 1.6% larger. In the measured cell, the relaxed fractional coordinates put every atom within 0.13 Å of its measured place. One Ag atom's 3 nearest Ag in the measured crystal lie at a mean of 3.08 Å, and in the relaxed one the same atoms lie at a mean of 2.99 Å. Either the calculation or the measurement may be at fault, since published coordinates are often much less sure than the cell.", "Measured: volume 22.32 Å³/atom (293 K, diffraction)."], "structure": {"cell": {"a": 10.831}, "sites": [["Ag", "4a", 0.3432, 0.3432, 0.3432], ["Ag", "12b", 0.0166, 0.2797, 0.0111], ["Ag", "12b", 0.0707, 0.8916, 0.7261], ["P", "4a", 0.747, 0.747, 0.747], ["Se", "4a", 0.2096, 0.2096, 0.2096], ["Se", "4a", 0.4782, 0.4782, 0.4782], ["Se", "4a", 0.867, 0.867, 0.867], ["Se", "12b", 0.1306, 0.1206, 0.8585]], "relaxed_in": "r²SCAN", "before_relaxation": {"source": "a measured one from the Crystallography Open Database", "space_group": "P2_13", "cell": {"a": 10.772}, "sites": [["Ag", "4a", 0.3488, 0.3488, 0.3488], ["Ag", "12b", 0.0097, 0.2752, 0.0195], ["Ag", "12b", 0.0717, 0.8972, 0.7276], ["P", "4a", 0.7522, 0.7522, 0.7522], ["Se", "4a", 0.2145, 0.2145, 0.2145], ["Se", "4a", 0.4832, 0.4832, 0.4832], ["Se", "4a", 0.8718, 0.8718, 0.8718], ["Se", "12b", 0.1242, 0.1272, 0.8546]]}}, "notes_on_the_results": {"notes": ["Through its 2 Se, Ag1 shares corners with 12 Ag (Ag–Se–Ag 71 to 131°). Through its 4 Se, Ag2 shares edges with 3 Ag, and corners with 10 Ag (Ag–Se–Ag 66 to 140°) and 2 P. Through its 4 Se, Ag3 shares an edge with 1 Ag, and corners with 14 Ag (Ag–Se–Ag 66 to 140°) and 2 P. Through its 4 Se, P shares corners with 12 Ag.", "The relaxed crystal is itself among the listed phases, one from the Materials Project, and the Materials Project or the COD lists a sample in its space group.", "No moments survive from a start with parallel spins.", "The band gap is direct, at Γ."]}, "run_times": {"relaxation_and_ground_state": ["The learned potential PET-MAD, first guess at the structure, which DFT may not use (56 atoms): 17 s on 4 vCPUs (AMD EPYC).", "r²SCAN single point, 2 runs (56 atoms): 28 s (32 k-points) and 40 s (3×3×3 k-mesh, spin-polarised) on 16 vCPUs (AMD EPYC).", "r²SCAN relaxation (56 atoms, 3×3×3 k-mesh, 6 steps): 59 s on 16 vCPUs (AMD EPYC).", "r²SCAN single point with band energies, 2 runs (56 atoms, 3×3×3 k-mesh): 31 s (bands at 3 k-points) and 2.1 min (bands at 31 k-points) on 16 vCPUs (AMD EPYC).", "Together these used 77 vCPU-minutes."]}}